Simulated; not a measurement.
{"property": "XPS core-level shifts at a defect", "host": "silicon", "formula": "Si", "space_group": "Fd-3m", "defect": "Ge on a site of Si next to an interstitial H", "symbol": "Ge_Si–H_i(+1)", "charge": 1, "series": ["Core-level shifts of Ge in silicon", "Core-level shifts of the host's atoms around a guest on a site of Si next to an interstitial H in silicon"], "method": "Every value is calculated by DFT, and not measured, in the plane-wave PAW program VASP 6.6.1. The cell has 216 sites, on a lattice from r²SCAN in our DFT code, with one mean-value k-point, a cutoff of 410 eV, a finer grid for the density than usual and the PAW files Ge_d_GW, H and Si_GW. The start is the lowest state of this charge in an earlier search of many sites, shapes and spins, in r²SCAN and HSE06. Its relaxation is in the meta-GGA r²SCAN, as a closed shell. That state's bonds, charges and core levels are used to choose at most three atoms, within 5.5 Å of the defect. On that structure, r²SCAN, the screened hybrid HSE06 and the GGA PBEsol give each one's binding energy as the difference of two total energies (ΔSCF), without and with a whole core hole. Its electron leaves the cell, the valence electrons relax, and the atoms and the other core electrons are held. The hole has no spin, and there is no spin–orbit coupling. Such an energy holds a constant of the PAW file, so only its shift is given, from a reference in the same supercell. Our own code aligns each cell with the perfect one by its far atoms' core levels, and takes out the potential of a charged defect's images, as Kumagai and Oba's point charges (Phys. Rev. B 89, 195205) in the crystal's calculated static permittivity. The warm-ups start from neutral atoms' density, which in a charged cell draws a harmless warning from VASP's mixer (BRMIX).", "definitions": "A positive shift is to a higher binding energy. It's that between two peaks of one sample, with one Fermi level, in the limit of few defects. A defect that moves the Fermi level also moves all the peaks together, which isn't counted. A charged defect's own potential is counted, with no screening by free carriers or by a nearby defect of the other sign. The initial-state part is from the Kohn–Sham core level in the ground state, and the screening part is the rest, which is negative where the electrons screen the hole better than at the reference. The final state is the one that an SCF with a closed shell reached, and there are no satellites, widths or intensities. Few atoms lie beside a dilute defect, so a shift doesn't show that its peak could be seen. A small v is a vacancy.", "lab_check": "This method missed its lab check, whose mark was a mean miss of 25%. On 36 shifts of a host's atom with one or two known bonds changed, r²SCAN's mean miss was 0.63 eV, or 56% of the measured shifts' mean size (59% in HSE06 and 52% in PBEsol). Of the 34 that were measured at 0.3 eV or more, it gave 33 the right sign and 1 almost no shift, but it gave the smaller shift of Si–H in silicon the wrong sign. All are lines of O, C, Si, Ge or As, so no metal's line was checked, and none was measured at a lone defect in a bulk crystal. They are of the same bond at a surface, at an interface or in a film, where its strain, screening and charge differ. Our shift was too large in 13 of the 14 where our defect was charged (mostly O–H), and too small in 15 of the 22 where it was neutral. On 6 shifts between two forms of a guest, mostly in heavily doped or implanted samples, r²SCAN's mean miss was 2.55 eV (89%), with every sign right. Most of that miss is from two shifts in SiO₂ between forms of opposite charge, which it made about 2.5 times too large.", "known_error": "In our tests in r²SCAN, a cell about twice as large moved 35 shifts at 16 charged defects by a mean 0.02 eV (1.5% of their mean size) and at most 0.08, and 12 shifts at 6 neutral ones by a mean 0.04 eV (6%) and at most 0.15, at a deep defect in silicon. A cutoff of 600 eV with harder PAW files for the light elements moved 20 shifts by a mean 0.01 eV (0.7%). Like atoms' core levels in the perfect cells differ by up to 0.04 eV, and mostly by under 0.01, so a shift of under 0.1 eV means little. Searching 61 defects again, with three times the random moves, found a lower state at 7 of their 183 stable charges (4%).", "notes": ["H has no core level.", "With one k-point, atoms that should be alike beside a deep defect in silicon can differ in their places and shifts, and the most shifted of them is the one given. ", "In our tests on a few gas molecules, the frozen core of this PAW file for Si made Si 2p shifts about 10% larger than all-electron ΔSCF's in PySCF with bonds to F or Cl, and about 20% with bonds to O."], "lines": [{"line": "Ge 2p", "atom": "Ge2", "which": "the defect's own Ge", "neighbours_in_r²SCAN": "1 H at 1.66 Å and 3 Si at 2.38 Å", "against": "the line of Ge_Si(0) in the same crystal", "note": "With the hole the lowest empty level lies only 0.13 eV in r²SCAN and 0.07 eV in PBEsol above the highest filled one, at this k-point, and the far atoms feel only part of the charge that they do of a hole in the perfect crystal (66% in PBEsol). So some charge may have fallen towards that hole, or another final state may lie close by, and this shift is less sure.", "shift_eV": {"r²SCAN": 1.0, "HSE06": 1.1, "PBEsol": 0.87}, "agreement_between_methods": "The three methods agree on the sign. They span 0.23 eV, or 23% of their mean size.", "parts_in_r²SCAN_eV": {"initial_state": 1.01, "screening": -0.01}, "alignment_and_images_included_in_r²SCAN_eV": 0.22, "reference_sites_in_r²SCAN": [{"neighbours": "4 Si at 2.39 to 2.40 Å"}]}, {"line": "Si 2p", "atom": "Si3", "which": "the Si whose bonds the defect changes most, or one of several such, which is on or near a site of its own, 1.6 Å from the nearest part of the defect", "neighbours_in_r²SCAN": "1 H at 1.56 Å and 3 Si at 2.33 to 2.34 Å", "against": "the line of Si in the perfect crystal", "note": "With the hole the lowest empty level lies only 0.15 eV in r²SCAN and 0.08 eV in PBEsol above the highest filled one, at this k-point, and the far atoms feel only part of the charge that they do of a hole in the perfect crystal (67% in PBEsol). So some charge may have fallen towards that hole, or another final state may lie close by, and this shift is less sure.", "shift_eV": {"r²SCAN": 0.87, "HSE06": 0.95, "PBEsol": 0.74}, "agreement_between_methods": "The three methods agree on the sign. They span 0.21 eV, or 25% of their mean size.", "parts_in_r²SCAN_eV": {"initial_state": 0.87, "screening": 0.0}, "alignment_and_images_included_in_r²SCAN_eV": 0.21, "reference_sites_in_r²SCAN": [{"neighbours": "4 Si at 2.36 Å"}]}], "structure_in_r²SCAN": {"shape": "One H lies between the sites, with 1 Si at 1.56 Å and 1 Ge at 1.66 Å. One Ge lies 0.46 Å from a 4-fold site of Si, with 1 H at 1.66 Å and 3 Si at 2.38 Å. Those two atoms are 1.66 Å apart.", "largest_force_eV_per_Å": 0.03, "triplet_above_the_closed_shell_at_this_structure_and_k_point_eV": 0.88, "nearest_and_most_shifted_atoms": {"columns": "atom, x, y and z (Å from the defect's middle), and initial-state shift (eV; Ge 2p and Si 2p) from its own site in the perfect crystal, or for one of the defect's own atoms from its reference", "rows": ["H1 0.486 0.489 0.464 –", "Ge2 -0.486 -0.489 -0.464 +1.01", "Si3 1.376 1.374 1.389 +0.87", "Si4 -1.671 -1.673 1.220 +0.47", "Si5 1.196 -1.673 -1.654 +0.46", "Si6 -1.671 1.193 -1.654 +0.46", "Si7 2.570 2.568 -0.223 +0.35", "Si8 -0.240 2.564 2.583 +0.35", "Si9 2.565 -0.242 2.583 +0.35", "Si10 -2.987 -2.989 -0.217 +0.28", "Si11 -0.235 -2.991 -2.972 +0.27", "Si12 -2.989 -0.237 -2.973 +0.27", "Si13 -2.963 -0.211 2.532 +0.31", "Si14 -0.209 -2.965 2.532 +0.31", "Si15 2.512 -2.963 -0.192 +0.31", "Si16 -2.960 2.509 -0.192 +0.31", "Si17 1.135 3.874 -1.562 +0.31"]}, "references": {"Ge_Si(0)": "One Ge lies on a 4-fold site of Si, with 4 Si at 2.39 to 2.40 Å."}, "primitive_cell_Å": ["0.0000 2.7221 -2.7221", "-2.7221 -2.7221 0.0000", "0.0000 2.7221 2.7221"], "supercell_matrix": [[-3, -6, -3], [-3, 0, 3], [-3, 0, -3]], "nearest_image_Å": 16.3}, "run_times": ["r²SCAN relaxation in VASP, with core levels and a triplet's single point, 2 runs (216 to 217 atoms): 1,030 to 1,393 s each on 16 vCPUs (AMD EPYC).", "r²SCAN relaxation of the perfect cell in VASP, with core levels (216 atoms): 643 s on 16 vCPUs (AMD EPYC).", "r²SCAN single point in VASP, and its Bader charges in critic2 (216 atoms): 1,472 s on 16 vCPUs (AMD EPYC).", "r²SCAN single points without a core hole and with each, in VASP, from a semilocal warm-up, 3 runs (216 to 217 atoms): 648 to 1,776 s each on 16 vCPUs (AMD EPYC, Intel Xeon).", "HSE06 single point without a core hole, in VASP, from a semilocal warm-up, 3 runs (216 to 217 atoms): 1,165 to 1,909 s each on 16 vCPUs (AMD EPYC, Intel Xeon).", "HSE06 single point with a core hole, in VASP, from a semilocal warm-up, 4 runs (216 to 217 atoms): 1,073 to 1,983 s each on 16 vCPUs (AMD EPYC, Intel Xeon).", "PBEsol single points without a core hole and with each, in VASP, from a semilocal warm-up, 3 runs (216 to 217 atoms): 422 to 682 s each on 16 vCPUs (AMD EPYC).", "PBEsol single point without a core hole, in VASP, from a semilocal warm-up (216 atoms): 143 s on 16 vCPUs (Intel Xeon)."]}